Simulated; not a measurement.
{"formula": "TiIr", "space_group": "P4/mmm", "property": "phonon spectrum", "method": {"name": "harmonic phonons by finite displacements in r²SCAN", "program": "Our DFT code for the forces and phonopy 4.13 for the interpolation, with our own scripts for the force constants and sums", "known_error": "In our tests of r²SCAN, 11 of 136 crystals with a measured structure had an imaginary mode, and in 7 crystals whose lowest mode was at 20i to 73i cm⁻¹, VASP's lay within 9 cm⁻¹ of it."}, "notes": ["The force constants are from frozen waves at 10 distinct wavevectors, on a superlattice that is at least 10 Å across.", "The electrons are smeared by 0.15 eV, which weakens any anomaly that comes from the Fermi surface.", "The zone's boundary is listed only where a wave doubles the cell.", "In a metal an imaginary mode can depend on the functional: in our test on a compound without moments, one of about 70i cm⁻¹ in r²SCAN was a real 75 in PBEsol.", "The k-points can move a metal's low modes far: in our tests a denser mesh raised one by half in one metal, and made a large imaginary one real in another.", "The dispersion's lines are in the reciprocal axes of the conventional cell, and run from Γ up to the wave that doubles the primitive cell. A point with * is interpolated, which is least sure for the lowest branches, and can make a real mode imaginary.", "A negative frequency is an imaginary one.", "The values leave out spin–orbit coupling.", "The remaining notes are on the crystal's structure and ground state.", "A real form can lie above another if it is made at high pressure or temperature. DFT can also misrank two forms, as r²SCAN puts rutile above anatase, and hcp Co above bcc."], "caution": "Some of these results are doubtful; see the notes after them.", "values": {"has_imaginary_modes": true, "most_imaginary_frequency_cm-1": -90, "most_imaginary_at": "R", "highest_frequency_cm-1": 352, "optical_frequencies_at_gamma_cm-1": [186, 186, 199], "frequencies_at_zone_boundary_cm-1": {"R": [-90, 89, 108, 164, 229, 283], "Z": [58, 62, 62, 182, 182, 328], "M": [79, 151, 165, 165, 291, 291], "X": [91, 118, 139, 160, 210, 352], "A": [103, 159, 159, 197, 312, 312]}, "dispersion_cm-1": {"(ζ, 0, 0)": {"ζ = 0": [0, 0, 0, 186, 186, 199], "ζ = 1/8*": [28, 41, 71, 181, 202, 203], "ζ = 1/4*": [62, 72, 123, 167, 206, 257], "ζ = 3/8*": [87, 97, 151, 152, 209, 323], "ζ = 1/2": [91, 118, 139, 160, 210, 352]}, "(ζ, ζ, 0)": {"ζ = 0": [0, 0, 0, 186, 186, 199], "ζ = 1/8*": [55, 56, 91, 194, 200, 203], "ζ = 1/4": [82, 112, 142, 198, 236, 239], "ζ = 3/8*": [83, 151, 160, 172, 278, 279], "ζ = 1/2": [79, 151, 165, 165, 291, 291]}, "(0, 0, ζ)": {"ζ = 0": [0, 0, 0, 186, 186, 199], "ζ = 1/8*": [36, 36, 50, 185, 185, 219], "ζ = 1/4*": [58, 58, 71, 182, 182, 266], "ζ = 3/8*": [63, 63, 67, 182, 182, 310], "ζ = 1/2": [58, 62, 62, 182, 182, 328]}}, "density_of_states": {"bin_width_cm-1": 20, "percent_of_modes": [0, 1, 2, 6, 11, 8, 9, 7, 7, 8, 10, 7, 4, 5, 5, 3, 1, 0], "percent_imaginary": 4.4}, "mean_frequency_cm-1": null, "zero_point_energy_meV_per_atom": null, "vibrational_entropy_J_per_K_mol_atoms": null, "isochoric_heat_capacity_J_per_K_mol_atoms": null}, "structure": {"cell": {"a": 2.925, "c": 3.475}, "sites": [["Ti", "1a", 0, 0, 0], ["Ir", "1d", 0.5, 0.5, 0.5]], "relaxed_in": "r²SCAN", "starting_structure": "a measured one from the Crystallography Open Database"}, "ground_state": {"method": "r²SCAN", "program": "our DFT code", "energy_above_hull_meV_per_atom": 24, "magnetic_order": "none"}, "notes_on_the_results": {"notes": ["The imaginary modes weren't calculated again with more k-points, although too few can make one where the bands are steep.", "There are imaginary modes at 2 of the 10 wavevectors that were calculated. The lowest calculated mode is 90i cm⁻¹ at R. It has 85% of its kinetic energy on Ir and 15% on Ti, and moves the atoms mostly along c. Ir moves furthest. So the crystal, as calculated, would distort at 0 K, unless zero-point motion prevents it. Heat can make such a structure stable, which harmonic phonons can't show.", "The sums over the modes don't count as values, since they need every mode to be real. With every imaginary mode, which is 4.4% of all, taken as a real one of the same size, the sums over the zone give a mean frequency of 165 cm⁻¹, a zero-point energy of 30.8 meV per atom, and at 298 K an entropy of 34.7 and a heat capacity of 23.4 J/(K·mol of atoms).", "The remaining notes are on the crystal's structure and ground state.", "The crystal lies 24 meV per atom above another structure of this formula, one from OQMD in space group Cmmm."]}, "run_times": {"this_property": ["Our DFT code, r²SCAN single point (2 atoms, 7,840 k-points): 13 s on 4 vCPUs (AMD EPYC).", "Our DFT code, r²SCAN single point, 16 runs: from 18 s (2 atoms, 7,840 k-points) to 64 s (8 atoms, 1,960 k-points) on 16 vCPUs (AMD EPYC), summing to 9.8 min.", "phonopy, phonon spectrum and thermal properties from given force constants (2 atoms): 2 s on 4 vCPUs (AMD EPYC).", "phonopy, phonon density of states from given force constants (2 atoms): 1 s on 4 vCPUs (AMD EPYC).", "phonopy, phonon dispersion from given force constants (2 atoms): 1 s on 4 vCPUs (AMD EPYC).", "Together these used 2.6 vCPU-hours."]}}